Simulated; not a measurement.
{"material": "amorphous Be₀.₆Si₀.₄O₁.₄ on GaN", "family": "amorphous insulators on GaN and silicon carbide", "design": {"channel": "GaN", "host": "Be", "guest": "Si", "share": 0.4, "nitrogen": 0}, "what": "one periodic stack of amorphous Be₀.₆Si₀.₄O₁.₄ and GaN(0001), with two interfaces", "formula": "Be34Ga120H18N120O89Si23", "method": "Quenched from the melt with the learned potential PET-MAD, and partly relaxed in r²SCAN with the channel's inner planes held. The barriers use this stack's line-up, HSE06 edges for the channel, and dielectric-dependent PBE0 edges for the vibrating glass. The channel is two mirrored halves, whose backs are capped with hydrogen and face each other across a gap.", "check_against_measurements": {"summary": "Barriers for holes were compared with 18 photoemission values from three groups, mostly of simple oxides on GaN. A change of insulator within one group's values was 0.63 eV off, against 1.03 eV for predicting no change, but among the metal oxides alone it was hardly better than predicting no change. Barriers for electrons failed the same check (1.6 eV off, no better than no change), and oxynitrides, the interface's own dipole and the other properties are unchecked.", "properties": {"barrier for holes": {"bar": "missed, with an error in a change of 0.63 eV, where 0.5 was allowed and predicting no change gives 1.03", "least_change_taken_as_resolved": "0.65 eV"}}, "failed": {"barrier for electrons": "an error in a change of 1.63 eV, against a bar of 0.50 and 1.60 for predicting no change"}}, "known_limit": "Against 12 measured cases on GaN and SiC, ten of this method's conduction edges were within about 0.8 eV, as often high as low. MgO's was about 3 eV too low, and that of an oxide of Al and Ti 1.5 eV too high. So a change in the barrier for electrons between insulators was no better than predicting none.", "caveats": ["By our own rule, a cell is partly crystallised if its cations' strongest Bragg peak is over half a perfect crystal's. Glassy ones have 0.15 to 0.4 of it, and some lie between.", "The hybrid's gaps of these glasses can miss those of real films by about 2 eV either way. Silica's is 9.9 eV against a measured 8.9 (Afanas'ev and Stesmans, 2000), and MgO's barriers on GaN are 2.3 eV for holes and 0.1 for electrons, against a measured 1.2 and 2.8 (Supardan and colleagues, 2019)."], "quench_ps": 14.4, "partly_crystallised": false, "strongest_bragg_peak_of_the_cations": 0.207, "barriers_ev": {"electrons": 3.655, "holes": 1.88}, "r2scan_gap_at_one_k_point_ev": 1.293, "largest_force_left_ev_angstrom": 0.049, "structure_from_learned_potential": {"lattice_angstrom": [[9.567, 5.524, 0.0], [-9.567, 5.524, 0.0], [0.0, 0.0, 46.29]], "sites_fractional": [["Ga", 0.0072, 0.4973, 0.6076], ["Ga", 0.1578, 0.8209, 0.608], ["Ga", 0.0039, 0.001, 0.599], ["Ga", 0.1621, 0.3282, 0.6049], ["Ga", 0.3305, 0.6636, 0.6046], ["Ga", 0.3254, 0.156, 0.6074], ["Ga", 0.5, 0.4949, 0.6062], ["Ga", 0.6649, 0.8259, 0.6023], ["Ga", 0.5027, 0.9953, 0.6042], ["Ga", 0.6571, 0.3188, 0.6072], ["Ga", 0.8346, 0.6643, 0.6055], ["Ga", 0.8334, 0.1663, 0.6068], ["N", 0.1658, 0.6632, 0.5911], ["N", 0.3296, 0.99, 0.5943], ["N", 0.1679, 0.166, 0.5898], ["N", 0.333, 0.4961, 0.593], ["N", 0.4995, 0.8287, 0.5906], ["N", 0.493, 0.3247, 0.5931], ["N", 0.6674, 0.6601, 0.5908], ["N", 0.8327, 0.9971, 0.5928], ["N", 0.6673, 0.161, 0.5911], ["N", 0.8313, 0.492, 0.5956], ["N", 0.9982, 0.8314, 0.5913], ["N", 0.9973, 0.3286, 0.5908], ["Ga", 0.1662, 0.6659, 0.5498], ["Ga", 0.3322, 0.9984, 0.5509], ["Ga", 0.1686, 0.1684, 0.5485], ["Ga", 0.3335, 0.4995, 0.5503], ["Ga", 0.499, 0.8327, 0.549], ["Ga", 0.4989, 0.3321, 0.5507], ["Ga", 0.6666, 0.665, 0.5493], ["Ga", 0.8325, 0.0009, 0.5493], ["Ga", 0.6674, 0.1665, 0.5497], ["Ga", 0.8334, 0.4978, 0.5513], ["Ga", 0.0001, 0.8318, 0.5491], ["Ga", 0.9997, 0.3332, 0.5498], ["N", 0.0, 0.5, 0.5362], ["N", 0.1667, 0.8333, 0.5362], ["N", 0.0, 0.0, 0.5362], ["N", 0.1667, 0.3333, 0.5362], ["N", 0.3333, 0.6667, 0.5362], ["N", 0.3333, 0.1667, 0.5362], ["N", 0.5, 0.5, 0.5362], ["N", 0.6667, 0.8333, 0.5362], ["N", 0.5, 0.0, 0.5362], ["N", 0.6667, 0.3333, 0.5362], ["N", 0.8333, 0.6667, 0.5362], ["N", 0.8333, 0.1667, 0.5362], ["Ga", 0.0, 0.5, 0.4939], ["Ga", 0.1667, 0.8333, 0.4939], ["Ga", 0.0, 0.0, 0.4939], ["Ga", 0.1667, 0.3333, 0.4939], ["Ga", 0.3333, 0.6667, 0.4939], ["Ga", 0.3333, 0.1667, 0.4939], ["Ga", 0.5, 0.5, 0.4939], ["Ga", 0.6667, 0.8333, 0.4939], ["Ga", 0.5, 0.0, 0.4939], ["Ga", 0.6667, 0.3333, 0.4939], ["Ga", 0.8333, 0.6667, 0.4939], ["Ga", 0.8333, 0.1667, 0.4939], ["N", 0.1667, 0.6667, 0.4801], ["N", 0.3333, 1.0, 0.4801], ["N", 0.1667, 0.1667, 0.4801], ["N", 0.3333, 0.5, 0.4801], ["N", 0.5, 0.8333, 0.4801], ["N", 0.5, 0.3333, 0.4801], ["N", 0.6667, 0.6667, 0.4801], ["N", 0.8333, 1.0, 0.4801], ["N", 0.6667, 0.1667, 0.4801], ["N", 0.8333, 0.5, 0.4801], ["N", 0.0, 0.8333, 0.4801], ["N", 1.0, 0.3333, 0.4801], ["Ga", 0.1667, 0.6667, 0.4378], ["Ga", 0.3333, 1.0, 0.4378], ["Ga", 0.1667, 0.1667, 0.4378], ["Ga", 0.3333, 0.5, 0.4378], ["Ga", 0.5, 0.8333, 0.4378], ["Ga", 0.5, 0.3333, 0.4378], ["Ga", 0.6667, 0.6667, 0.4378], ["Ga", 0.8333, 1.0, 0.4378], ["Ga", 0.6667, 0.1667, 0.4378], ["Ga", 0.8333, 0.5, 0.4378], ["Ga", 0.0, 0.8333, 0.4378], ["Ga", 1.0, 0.3333, 0.4378], ["N", 0.0, 0.5, 0.424], ["N", 0.1667, 0.8333, 0.424], ["N", 0.0, 0.0, 0.424], ["N", 0.1667, 0.3333, 0.424], ["N", 0.3333, 0.6667, 0.424], ["N", 0.3333, 0.1667, 0.424], ["N", 0.5, 0.5, 0.424], ["N", 0.6667, 0.8333, 0.424], ["N", 0.5, 0.0, 0.424], ["N", 0.6667, 0.3333, 0.424], ["N", 0.8333, 0.6667, 0.424], ["N", 0.8333, 0.1667, 0.424], ["Ga", 0.0, 0.5, 0.3817], ["Ga", 0.1667, 0.8333, 0.3817], ["Ga", 0.0, 0.0, 0.3817], ["Ga", 0.1667, 0.3333, 0.3817], ["Ga", 0.3333, 0.6667, 0.3817], ["Ga", 0.3333, 0.1667, 0.3817], ["Ga", 0.5, 0.5, 0.3817], ["Ga", 0.6667, 0.8333, 0.3817], ["Ga", 0.5, 0.0, 0.3817], ["Ga", 0.6667, 0.3333, 0.3817], ["Ga", 0.8333, 0.6667, 0.3817], ["Ga", 0.8333, 0.1667, 0.3817], ["N", 0.1667, 0.6667, 0.3679], ["N", 0.3333, 1.0, 0.3679], ["N", 0.1667, 0.1667, 0.3679], ["N", 0.3333, 0.5, 0.3679], ["N", 0.5, 0.8333, 0.3679], ["N", 0.5, 0.3333, 0.3679], ["N", 0.6667, 0.6667, 0.3679], ["N", 0.8333, 1.0, 0.3679], ["N", 0.6667, 0.1667, 0.3679], ["N", 0.8333, 0.5, 0.3679], ["N", 0.0, 0.8333, 0.3679], ["N", 1.0, 0.3333, 0.3679], ["H", 0.3333, 1.0, 0.3458], ["H", 0.1667, 0.1667, 0.3458], ["H", 0.3333, 0.5, 0.3458], ["H", 0.5, 0.8333, 0.3458], ["H", 0.6667, 0.6667, 0.3458], ["H", 0.6667, 0.1667, 0.3458], ["H", 0.8333, 0.5, 0.3458], ["H", 0.0, 0.8333, 0.3458], ["H", 1.0, 0.3333, 0.3458], ["Ga", 0.0009, 0.503, 0.9999], ["Ga", 0.169, 0.8361, 0.0034], ["Ga", 0.006, 0.0027, 0.9974], ["Ga", 0.1671, 0.3391, 0.0018], ["Ga", 0.3425, 0.6745, 0.0018], ["Ga", 0.3382, 0.1695, 0.001], ["Ga", 0.5039, 0.5009, 0.0014], ["Ga", 0.6719, 0.8387, 0.9976], ["Ga", 0.5049, 0.0037, 0.001], ["Ga", 0.6742, 0.3484, 0.9996], ["Ga", 0.8433, 0.6717, 0.9997], ["Ga", 0.8366, 0.1698, 0.9981], ["N", 0.1713, 0.6677, 0.0136], ["N", 0.3388, 0.0031, 0.0156], ["N", 0.1703, 0.1721, 0.0126], ["N", 0.3376, 0.5041, 0.0147], ["N", 0.5065, 0.8398, 0.0148], ["N", 0.5024, 0.3354, 0.0147], ["N", 0.6721, 0.6706, 0.0122], ["N", 0.8396, 0.0052, 0.0122], ["N", 0.6712, 0.1746, 0.0117], ["N", 0.8403, 0.5064, 0.0157], ["N", 0.0046, 0.8406, 0.0154], ["N", 0.9994, 0.3344, 0.0142], ["Ga", 0.1667, 0.666, 0.0561], ["Ga", 0.3344, 0.0006, 0.0569], ["Ga", 0.1664, 0.1663, 0.0555], ["Ga", 0.334, 0.5003, 0.0566], ["Ga", 0.5014, 0.8344, 0.0564], ["Ga", 0.5005, 0.3334, 0.0564], ["Ga", 0.6682, 0.6679, 0.0552], ["Ga", 0.8347, 0.0008, 0.0548], ["Ga", 0.668, 0.1684, 0.0552], ["Ga", 0.8343, 0.5011, 0.0565], ["Ga", 0.9998, 0.8343, 0.0565], ["Ga", 0.9992, 0.3333, 0.056], ["N", 0.0, 0.5, 0.0699], ["N", 0.1667, 0.8333, 0.0699], ["N", 0.0, 0.0, 0.0699], ["N", 0.1667, 0.3333, 0.0699], ["N", 0.3333, 0.6667, 0.0699], ["N", 0.3333, 0.1667, 0.0699], ["N", 0.5, 0.5, 0.0699], ["N", 0.6667, 0.8333, 0.0699], ["N", 0.5, 0.0, 0.0699], ["N", 0.6667, 0.3333, 0.0699], ["N", 0.8333, 0.6667, 0.0699], ["N", 0.8333, 0.1667, 0.0699], ["Ga", 0.0, 0.5, 0.1122], ["Ga", 0.1667, 0.8333, 0.1122], ["Ga", 0.0, 0.0, 0.1122], ["Ga", 0.1667, 0.3333, 0.1122], ["Ga", 0.3333, 0.6667, 0.1122], ["Ga", 0.3333, 0.1667, 0.1122], ["Ga", 0.5, 0.5, 0.1122], ["Ga", 0.6667, 0.8333, 0.1122], ["Ga", 0.5, 0.0, 0.1122], ["Ga", 0.6667, 0.3333, 0.1122], ["Ga", 0.8333, 0.6667, 0.1122], ["Ga", 0.8333, 0.1667, 0.1122], ["N", 0.1667, 0.6667, 0.126], ["N", 0.3333, 1.0, 0.126], ["N", 0.1667, 0.1667, 0.126], ["N", 0.3333, 0.5, 0.126], ["N", 0.5, 0.8333, 0.126], ["N", 0.5, 0.3333, 0.126], ["N", 0.6667, 0.6667, 0.126], ["N", 0.8333, 1.0, 0.126], ["N", 0.6667, 0.1667, 0.126], ["N", 0.8333, 0.5, 0.126], ["N", 0.0, 0.8333, 0.126], ["N", 1.0, 0.3333, 0.126], ["Ga", 0.1667, 0.6667, 0.1683], ["Ga", 0.3333, 1.0, 0.1683], ["Ga", 0.1667, 0.1667, 0.1683], ["Ga", 0.3333, 0.5, 0.1683], ["Ga", 0.5, 0.8333, 0.1683], ["Ga", 0.5, 0.3333, 0.1683], ["Ga", 0.6667, 0.6667, 0.1683], ["Ga", 0.8333, 1.0, 0.1683], ["Ga", 0.6667, 0.1667, 0.1683], ["Ga", 0.8333, 0.5, 0.1683], ["Ga", 0.0, 0.8333, 0.1683], ["Ga", 1.0, 0.3333, 0.1683], ["N", 0.0, 0.5, 0.1821], ["N", 0.1667, 0.8333, 0.1821], ["N", 0.0, 0.0, 0.1821], ["N", 0.1667, 0.3333, 0.1821], ["N", 0.3333, 0.6667, 0.1821], ["N", 0.3333, 0.1667, 0.1821], ["N", 0.5, 0.5, 0.1821], ["N", 0.6667, 0.8333, 0.1821], ["N", 0.5, 0.0, 0.1821], ["N", 0.6667, 0.3333, 0.1821], ["N", 0.8333, 0.6667, 0.1821], ["N", 0.8333, 0.1667, 0.1821], ["Ga", 0.0, 0.5, 0.2244], ["Ga", 0.1667, 0.8333, 0.2244], ["Ga", 0.0, 0.0, 0.2244], ["Ga", 0.1667, 0.3333, 0.2244], ["Ga", 0.3333, 0.6667, 0.2244], ["Ga", 0.3333, 0.1667, 0.2244], ["Ga", 0.5, 0.5, 0.2244], ["Ga", 0.6667, 0.8333, 0.2244], ["Ga", 0.5, 0.0, 0.2244], ["Ga", 0.6667, 0.3333, 0.2244], ["Ga", 0.8333, 0.6667, 0.2244], ["Ga", 0.8333, 0.1667, 0.2244], ["N", 0.1667, 0.6667, 0.2383], ["N", 0.3333, 1.0, 0.2383], ["N", 0.1667, 0.1667, 0.2383], ["N", 0.3333, 0.5, 0.2383], ["N", 0.5, 0.8333, 0.2383], ["N", 0.5, 0.3333, 0.2383], ["N", 0.6667, 0.6667, 0.2383], ["N", 0.8333, 1.0, 0.2383], ["N", 0.6667, 0.1667, 0.2383], ["N", 0.8333, 0.5, 0.2383], ["N", 0.0, 0.8333, 0.2383], ["N", 1.0, 0.3333, 0.2383], ["H", 0.3333, 1.0, 0.2603], ["H", 0.1667, 0.1667, 0.2603], ["H", 0.3333, 0.5, 0.2603], ["H", 0.5, 0.8333, 0.2603], ["H", 0.6667, 0.6667, 0.2603], ["H", 0.6667, 0.1667, 0.2603], ["H", 0.8333, 0.5, 0.2603], ["H", 0.0, 0.8333, 0.2603], ["H", 1.0, 0.3333, 0.2603], ["O", 0.8787, 0.2781, 0.8556], ["Be", 0.8993, 0.3685, 0.7543], ["Be", 0.8027, 0.1393, 0.8379], ["O", 0.4699, 0.9824, 0.9603], ["Be", 0.0102, 0.3757, 0.9468], ["Be", 0.864, 0.5381, 0.9491], ["Be", 0.1063, 0.759, 0.7714], ["O", 0.0145, 0.4551, 0.7292], ["O", 0.4394, 0.5974, 0.7325], ["O", 0.9125, 0.2578, 0.7772], ["O", 0.9748, 0.4832, 0.9607], ["O", 0.3521, 0.9827, 0.9167], ["Si", 0.6756, 0.2674, 0.7171], ["O", 0.9315, 0.8874, 0.7088], ["O", 0.151, 0.7184, 0.8924], ["O", 0.816, 0.6876, 0.646], ["Be", 0.827, 0.1393, 0.6791], ["O", 0.3322, 0.3685, 0.8754], ["Si", 0.7713, 0.7578, 0.8628], ["O", 0.1922, 0.3475, 0.7281], ["O", 0.4862, 0.8343, 0.7585], ["Si", 0.3344, 0.5048, 0.9512], ["Be", 0.4158, 0.1604, 0.7382], ["Be", 0.2588, 0.0703, 0.6759], ["O", 0.6476, 0.6979, 0.8342], ["O", 0.823, 0.8766, 0.7946], ["Be", 0.9562, 0.6967, 0.6619], ["Be", 0.4994, 0.814, 0.6497], ["Be", 0.6311, 0.2902, 0.9033], ["Si", 0.0993, 0.4018, 0.7087], ["O", 0.6803, 0.7079, 0.6899], ["O", 0.982, 0.2729, 0.6894], ["O", 0.7051, 0.3569, 0.8747], ["O", 0.6999, 0.8337, 0.7363], ["O", 0.1901, 0.8637, 0.9637], ["O", 0.9664, 0.6693, 0.6955], ["Be", 0.3745, 0.7725, 0.7881], ["O", 0.4554, 0.4642, 0.9608], ["O", 0.1698, 0.9238, 0.695], ["Si", 0.7757, 0.8631, 0.705], ["O", 0.7326, 0.2258, 0.7463], ["O", 0.0239, 0.6786, 0.7996], ["Be", 0.3323, 0.4572, 0.7433], ["Si", 0.8635, 0.545, 0.7954], ["O", 0.7995, 0.0598, 0.9054], ["O", 0.914, 0.1117, 0.8218], ["O", 0.5842, 0.2345, 0.6423], ["O", 0.3747, 0.526, 0.8248], ["O", 0.7892, 0.4113, 0.7034], ["Be", 0.1972, 0.2086, 0.6588], ["O", 0.8639, 0.4785, 0.7654], ["O", 0.1115, 0.1863, 0.7849], ["O", 0.0238, 0.9784, 0.9591], ["Si", 0.3061, 0.0647, 0.8317], ["Si", 0.5488, 0.7326, 0.7492], ["Be", 0.1934, 0.8609, 0.9051], ["O", 0.0769, 0.7439, 0.6419], ["Si", 0.3742, 0.8798, 0.7446], ["Si", 0.6632, 0.9348, 0.8901], ["O", 0.9091, 0.6895, 0.9629], ["O", 0.36, 0.4019, 0.7735], ["O", 0.1895, 0.1574, 0.9128], ["Si", 0.5477, 0.0037, 0.8289], ["Be", 0.8996, 0.9614, 0.8215], ["Be", 0.5665, 0.4145, 0.9452], ["Be", 0.5122, 0.0124, 0.9239], ["O", 0.8637, 0.5469, 0.9157], ["Si", 0.8125, 0.1882, 0.9241], ["O", 0.3262, 0.5159, 0.9179], ["O", 0.7005, 0.8157, 0.8851], ["O", 0.46, 0.0788, 0.8383], ["O", 0.4364, 0.6485, 0.8719], ["Be", 0.0924, 0.0252, 0.9278], ["O", 0.048, 0.7934, 0.7459], ["O", 0.2506, 0.1175, 0.8582], ["O", 0.2292, 0.1855, 0.6897], ["O", 0.5401, 0.9744, 0.6447], ["O", 0.3851, 0.6675, 0.9618], ["O", 0.4299, 0.0402, 0.7482], ["O", 0.3947, 0.0456, 0.6764], ["Si", 0.7124, 0.7195, 0.8007], ["O", 0.5319, 0.2674, 0.7203], ["O", 0.5336, 0.8875, 0.913], ["O", 0.6256, 0.7853, 0.642], ["O", 0.1623, 0.4763, 0.874], ["O", 0.7652, 0.6228, 0.8742], ["O", 0.9712, 0.5437, 0.8654], ["O", 0.2084, 0.5276, 0.6895], ["Be", 0.1389, 0.6078, 0.8686], ["O", 0.1733, 0.3959, 0.9624], ["Be", 0.9279, 0.5234, 0.7124], ["O", 0.6479, 0.0018, 0.8575], ["O", 0.2819, 0.1765, 0.7462], ["O", 0.8143, 0.4297, 0.8209], ["Be", 0.4918, 0.6325, 0.8443], ["O", 0.2013, 0.9047, 0.8248], ["O", 0.855, 0.1927, 0.6454], ["O", 0.1357, 0.286, 0.6435], ["O", 0.0638, 0.2063, 0.8709], ["O", 0.3008, 0.6046, 0.7863], ["O", 0.3462, 0.6961, 0.6445], ["O", 0.5858, 0.3932, 0.9139], ["Be", 0.2064, 0.578, 0.6599], ["Si", 0.0129, 0.2377, 0.7999], ["Be", 0.0199, 0.314, 0.8783], ["O", 0.2616, 0.8004, 0.7709], ["O", 0.8635, 0.2051, 0.958], ["Si", 0.2726, 0.2307, 0.779], ["O", 0.6637, 0.1503, 0.6906], ["O", 0.2353, 0.1059, 0.6426], ["O", 0.5671, 0.6697, 0.7813], ["O", 0.7804, 0.988, 0.6876], ["Si", 0.3312, 0.9991, 0.9513], ["O", 0.9045, 0.8796, 0.8473], ["O", 0.6897, 0.43, 0.9642], ["Si", 0.0295, 0.8195, 0.7134], ["Be", 0.2218, 0.2243, 0.7199], ["O", 0.2002, 0.6526, 0.8346], ["O", 0.3298, 0.1679, 0.8031], ["O", 0.6856, 0.1157, 0.8096], ["Si", 0.6601, 0.6653, 0.6567], ["Si", 0.2036, 0.2062, 0.8799], ["Si", 0.5522, 0.1095, 0.664], ["O", 0.4621, 0.8541, 0.8147], ["Be", 0.7289, 0.5065, 0.8967], ["Be", 0.9864, 0.6199, 0.8955], ["Be", 0.3013, 0.9102, 0.6937], ["Be", 0.0114, 0.3144, 0.655], ["Si", 0.2339, 0.5419, 0.8185], ["O", 0.0658, 0.4763, 0.6433], ["O", 0.7555, 0.6042, 0.7949], ["Si", 0.3165, 0.5011, 0.8838], ["O", 0.0767, 0.8823, 0.9176], ["O", 0.5397, 0.5164, 0.6453], ["O", 0.3602, 0.1493, 0.9621], ["Si", 0.8378, 0.4016, 0.8543], ["O", 0.1031, 0.3881, 0.815], ["O", 0.6561, 0.861, 0.96], ["O", 0.9573, 0.3249, 0.913], ["Be", 0.5215, 0.8092, 0.9451], ["Be", 0.4091, 0.5415, 0.7913], ["Be", 0.7466, 0.1776, 0.7782], ["O", 0.6538, 0.1725, 0.9192], ["Be", 0.1419, 0.7513, 0.8232], ["Be", 0.025, 0.8332, 0.9499], ["O", 0.3366, 0.8231, 0.7123]]}, "structure_after_r2scan": {"lattice_angstrom": [[9.567, 5.524, 0.0], [-9.567, 5.524, 0.0], [0.0, 0.0, 46.29]], "sites_fractional": [["Ga", 0.0051, 0.4964, 0.6075], ["Ga", 0.1566, 0.8205, 0.6086], ["Ga", 0.0044, 0.0012, 0.6001], ["Ga", 0.1619, 0.3286, 0.6049], ["Ga", 0.3293, 0.6636, 0.6048], ["Ga", 0.3245, 0.1562, 0.608], ["Ga", 0.4997, 0.4955, 0.6066], ["Ga", 0.6642, 0.8266, 0.6027], ["Ga", 0.5017, 0.9961, 0.6047], ["Ga", 0.6553, 0.3185, 0.6075], ["Ga", 0.8328, 0.6647, 0.606], ["Ga", 0.833, 0.1668, 0.6069], ["N", 0.1645, 0.6632, 0.5913], ["N", 0.3287, 0.9906, 0.5946], ["N", 0.1675, 0.1663, 0.59], ["N", 0.333, 0.4969, 0.5931], ["N", 0.4988, 0.8294, 0.5909], ["N", 0.4922, 0.3254, 0.5932], ["N", 0.6667, 0.6611, 0.5909], ["N", 0.8328, 0.9973, 0.5931], ["N", 0.6664, 0.1612, 0.5913], ["N", 0.8295, 0.4923, 0.5958], ["N", 0.9973, 0.831, 0.5917], ["N", 0.9971, 0.3288, 0.5908], ["Ga", 0.1661, 0.6662, 0.55], ["Ga", 0.332, 0.9985, 0.5512], ["Ga", 0.1683, 0.1683, 0.5487], ["Ga", 0.3336, 0.4997, 0.5505], ["Ga", 0.499, 0.8329, 0.5492], ["Ga", 0.4986, 0.3321, 0.5508], ["Ga", 0.6666, 0.6651, 0.5494], ["Ga", 0.8329, 0.0009, 0.5497], ["Ga", 0.6671, 0.1664, 0.5498], ["Ga", 0.833, 0.4979, 0.5514], ["Ga", 0.0001, 0.832, 0.5494], ["Ga", 0.9997, 0.3332, 0.5498], ["N", 0.0, 0.5, 0.5362], ["N", 0.1667, 0.8333, 0.5362], ["N", 0.0, 0.0, 0.5362], ["N", 0.1667, 0.3333, 0.5362], ["N", 0.3333, 0.6667, 0.5362], ["N", 0.3333, 0.1667, 0.5362], ["N", 0.5, 0.5, 0.5362], ["N", 0.6667, 0.8333, 0.5362], ["N", 0.5, 0.0, 0.5362], ["N", 0.6667, 0.3333, 0.5362], ["N", 0.8333, 0.6667, 0.5362], ["N", 0.8333, 0.1667, 0.5362], ["Ga", 0.0, 0.5, 0.4939], ["Ga", 0.1667, 0.8333, 0.4939], ["Ga", 0.0, 0.0, 0.4939], ["Ga", 0.1667, 0.3333, 0.4939], ["Ga", 0.3333, 0.6667, 0.4939], ["Ga", 0.3333, 0.1667, 0.4939], ["Ga", 0.5, 0.5, 0.4939], ["Ga", 0.6667, 0.8333, 0.4939], ["Ga", 0.5, 0.0, 0.4939], ["Ga", 0.6667, 0.3333, 0.4939], ["Ga", 0.8333, 0.6667, 0.4939], ["Ga", 0.8333, 0.1667, 0.4939], ["N", 0.1667, 0.6667, 0.4801], ["N", 0.3333, 1.0, 0.4801], ["N", 0.1667, 0.1667, 0.4801], ["N", 0.3333, 0.5, 0.4801], ["N", 0.5, 0.8333, 0.4801], ["N", 0.5, 0.3333, 0.4801], ["N", 0.6667, 0.6667, 0.4801], ["N", 0.8333, 1.0, 0.4801], ["N", 0.6667, 0.1667, 0.4801], ["N", 0.8333, 0.5, 0.4801], ["N", 0.0, 0.8333, 0.4801], ["N", 1.0, 0.3333, 0.4801], ["Ga", 0.1667, 0.6667, 0.4378], ["Ga", 0.3333, 1.0, 0.4378], ["Ga", 0.1667, 0.1667, 0.4378], ["Ga", 0.3333, 0.5, 0.4378], ["Ga", 0.5, 0.8333, 0.4378], ["Ga", 0.5, 0.3333, 0.4378], ["Ga", 0.6667, 0.6667, 0.4378], ["Ga", 0.8333, 1.0, 0.4378], ["Ga", 0.6667, 0.1667, 0.4378], ["Ga", 0.8333, 0.5, 0.4378], ["Ga", 0.0, 0.8333, 0.4378], ["Ga", 1.0, 0.3333, 0.4378], ["N", 0.0, 0.5, 0.424], ["N", 0.1667, 0.8333, 0.424], ["N", 0.0, 0.0, 0.424], ["N", 0.1667, 0.3333, 0.424], ["N", 0.3333, 0.6667, 0.424], ["N", 0.3333, 0.1667, 0.424], ["N", 0.5, 0.5, 0.424], ["N", 0.6667, 0.8333, 0.424], ["N", 0.5, 0.0, 0.424], ["N", 0.6667, 0.3333, 0.424], ["N", 0.8333, 0.6667, 0.424], ["N", 0.8333, 0.1667, 0.424], ["Ga", 0.0, 0.5, 0.3817], ["Ga", 0.1667, 0.8333, 0.3817], ["Ga", 0.0, 0.0, 0.3817], ["Ga", 0.1667, 0.3333, 0.3817], ["Ga", 0.3333, 0.6667, 0.3817], ["Ga", 0.3333, 0.1667, 0.3817], ["Ga", 0.5, 0.5, 0.3817], ["Ga", 0.6667, 0.8333, 0.3817], ["Ga", 0.5, 0.0, 0.3817], ["Ga", 0.6667, 0.3333, 0.3817], ["Ga", 0.8333, 0.6667, 0.3817], ["Ga", 0.8333, 0.1667, 0.3817], ["N", 0.1667, 0.6667, 0.3679], ["N", 0.3333, 1.0, 0.3679], ["N", 0.1667, 0.1667, 0.3679], ["N", 0.3333, 0.5, 0.3679], ["N", 0.5, 0.8333, 0.3679], ["N", 0.5, 0.3333, 0.3679], ["N", 0.6667, 0.6667, 0.3679], ["N", 0.8333, 1.0, 0.3679], ["N", 0.6667, 0.1667, 0.3679], ["N", 0.8333, 0.5, 0.3679], ["N", 0.0, 0.8333, 0.3679], ["N", 1.0, 0.3333, 0.3679], ["H", 0.3333, 1.0, 0.3458], ["H", 0.1667, 0.1667, 0.3458], ["H", 0.3333, 0.5, 0.3458], ["H", 0.5, 0.8333, 0.3458], ["H", 0.6667, 0.6667, 0.3458], ["H", 0.6667, 0.1667, 0.3458], ["H", 0.8333, 0.5, 0.3458], ["H", 0.0, 0.8333, 0.3458], ["H", 1.0, 0.3333, 0.3458], ["Ga", 0.9987, 0.5032, 0.9999], ["Ga", 0.167, 0.8365, 0.0034], ["Ga", 0.0035, 0.0028, 0.9975], ["Ga", 0.165, 0.3395, 0.0019], ["Ga", 0.3411, 0.675, 0.0017], ["Ga", 0.336, 0.1699, 0.0012], ["Ga", 0.5019, 0.5013, 0.0014], ["Ga", 0.6699, 0.839, 0.9977], ["Ga", 0.5025, 0.0042, 0.0011], ["Ga", 0.672, 0.3487, 0.9997], ["Ga", 0.8412, 0.6722, 0.0], ["Ga", 0.8342, 0.1704, 0.9982], ["N", 0.17, 0.6683, 0.0134], ["N", 0.337, 0.0038, 0.0156], ["N", 0.1684, 0.1725, 0.0127], ["N", 0.3362, 0.5049, 0.0147], ["N", 0.5047, 0.8403, 0.0147], ["N", 0.5004, 0.336, 0.0148], ["N", 0.6699, 0.6706, 0.0123], ["N", 0.8375, 0.0057, 0.0122], ["N", 0.6693, 0.175, 0.0118], ["N", 0.8385, 0.5066, 0.0157], ["N", 0.0033, 0.8412, 0.0155], ["N", 0.9975, 0.3349, 0.0142], ["Ga", 0.1666, 0.6661, 0.056], ["Ga", 0.3342, 0.0006, 0.0569], ["Ga", 0.1661, 0.1664, 0.0555], ["Ga", 0.3338, 0.5005, 0.0566], ["Ga", 0.5012, 0.8345, 0.0563], ["Ga", 0.5003, 0.3335, 0.0564], ["Ga", 0.6679, 0.6679, 0.0552], ["Ga", 0.8343, 0.0009, 0.0548], ["Ga", 0.6676, 0.1684, 0.0551], ["Ga", 0.8341, 0.5011, 0.0565], ["Ga", 0.9996, 0.8344, 0.0565], ["Ga", 0.9988, 0.3333, 0.056], ["N", 0.0, 0.5, 0.0699], ["N", 0.1667, 0.8333, 0.0699], ["N", 0.0, 0.0, 0.0699], ["N", 0.1667, 0.3333, 0.0699], ["N", 0.3333, 0.6667, 0.0699], ["N", 0.3333, 0.1667, 0.0699], ["N", 0.5, 0.5, 0.0699], ["N", 0.6667, 0.8333, 0.0699], ["N", 0.5, 0.0, 0.0699], ["N", 0.6667, 0.3333, 0.0699], ["N", 0.8333, 0.6667, 0.0699], ["N", 0.8333, 0.1667, 0.0699], ["Ga", 0.0, 0.5, 0.1122], ["Ga", 0.1667, 0.8333, 0.1122], ["Ga", 0.0, 0.0, 0.1122], ["Ga", 0.1667, 0.3333, 0.1122], ["Ga", 0.3333, 0.6667, 0.1122], ["Ga", 0.3333, 0.1667, 0.1122], ["Ga", 0.5, 0.5, 0.1122], ["Ga", 0.6667, 0.8333, 0.1122], ["Ga", 0.5, 0.0, 0.1122], ["Ga", 0.6667, 0.3333, 0.1122], ["Ga", 0.8333, 0.6667, 0.1122], ["Ga", 0.8333, 0.1667, 0.1122], ["N", 0.1667, 0.6667, 0.126], ["N", 0.3333, 1.0, 0.126], ["N", 0.1667, 0.1667, 0.126], ["N", 0.3333, 0.5, 0.126], ["N", 0.5, 0.8333, 0.126], ["N", 0.5, 0.3333, 0.126], ["N", 0.6667, 0.6667, 0.126], ["N", 0.8333, 1.0, 0.126], ["N", 0.6667, 0.1667, 0.126], ["N", 0.8333, 0.5, 0.126], ["N", 0.0, 0.8333, 0.126], ["N", 1.0, 0.3333, 0.126], ["Ga", 0.1667, 0.6667, 0.1683], ["Ga", 0.3333, 1.0, 0.1683], ["Ga", 0.1667, 0.1667, 0.1683], ["Ga", 0.3333, 0.5, 0.1683], ["Ga", 0.5, 0.8333, 0.1683], ["Ga", 0.5, 0.3333, 0.1683], ["Ga", 0.6667, 0.6667, 0.1683], ["Ga", 0.8333, 1.0, 0.1683], ["Ga", 0.6667, 0.1667, 0.1683], ["Ga", 0.8333, 0.5, 0.1683], ["Ga", 0.0, 0.8333, 0.1683], ["Ga", 1.0, 0.3333, 0.1683], ["N", 0.0, 0.5, 0.1821], ["N", 0.1667, 0.8333, 0.1821], ["N", 0.0, 0.0, 0.1821], ["N", 0.1667, 0.3333, 0.1821], ["N", 0.3333, 0.6667, 0.1821], ["N", 0.3333, 0.1667, 0.1821], ["N", 0.5, 0.5, 0.1821], ["N", 0.6667, 0.8333, 0.1821], ["N", 0.5, 0.0, 0.1821], ["N", 0.6667, 0.3333, 0.1821], ["N", 0.8333, 0.6667, 0.1821], ["N", 0.8333, 0.1667, 0.1821], ["Ga", 0.0, 0.5, 0.2244], ["Ga", 0.1667, 0.8333, 0.2244], ["Ga", 0.0, 0.0, 0.2244], ["Ga", 0.1667, 0.3333, 0.2244], ["Ga", 0.3333, 0.6667, 0.2244], ["Ga", 0.3333, 0.1667, 0.2244], ["Ga", 0.5, 0.5, 0.2244], ["Ga", 0.6667, 0.8333, 0.2244], ["Ga", 0.5, 0.0, 0.2244], ["Ga", 0.6667, 0.3333, 0.2244], ["Ga", 0.8333, 0.6667, 0.2244], ["Ga", 0.8333, 0.1667, 0.2244], ["N", 0.1667, 0.6667, 0.2383], ["N", 0.3333, 1.0, 0.2383], ["N", 0.1667, 0.1667, 0.2383], ["N", 0.3333, 0.5, 0.2383], ["N", 0.5, 0.8333, 0.2383], ["N", 0.5, 0.3333, 0.2383], ["N", 0.6667, 0.6667, 0.2383], ["N", 0.8333, 1.0, 0.2383], ["N", 0.6667, 0.1667, 0.2383], ["N", 0.8333, 0.5, 0.2383], ["N", 0.0, 0.8333, 0.2383], ["N", 1.0, 0.3333, 0.2383], ["H", 0.3333, 1.0, 0.2603], ["H", 0.1667, 0.1667, 0.2603], ["H", 0.3333, 0.5, 0.2603], ["H", 0.5, 0.8333, 0.2603], ["H", 0.6667, 0.6667, 0.2603], ["H", 0.6667, 0.1667, 0.2603], ["H", 0.8333, 0.5, 0.2603], ["H", 0.0, 0.8333, 0.2603], ["H", 1.0, 0.3333, 0.2603], ["O", 0.871, 0.2787, 0.8555], ["Be", 0.8891, 0.3691, 0.7545], ["Be", 0.7946, 0.1401, 0.8378], ["O", 0.4662, 0.9859, 0.9606], ["Be", 0.0052, 0.3784, 0.9466], ["Be", 0.8594, 0.5396, 0.9492], ["Be", 0.0977, 0.7633, 0.7726], ["O", 0.0063, 0.456, 0.7296], ["O", 0.4303, 0.6029, 0.7331], ["O", 0.9031, 0.2592, 0.7775], ["O", 0.9703, 0.4846, 0.9608], ["O", 0.3456, 0.9822, 0.9169], ["Si", 0.6688, 0.2692, 0.7168], ["O", 0.9227, 0.8884, 0.7097], ["O", 0.1443, 0.7175, 0.8927], ["O", 0.8157, 0.6913, 0.6465], ["Be", 0.826, 0.1421, 0.6788], ["O", 0.3242, 0.3673, 0.8752], ["Si", 0.763, 0.7585, 0.8628], ["O", 0.1868, 0.3525, 0.7283], ["O", 0.4788, 0.8397, 0.7597], ["Si", 0.3289, 0.5039, 0.951], ["Be", 0.4101, 0.1647, 0.7391], ["Be", 0.2533, 0.0731, 0.6765], ["O", 0.6396, 0.7014, 0.8344], ["O", 0.8166, 0.8766, 0.7944], ["Be", 0.9577, 0.7013, 0.6627], ["Be", 0.4959, 0.814, 0.6499], ["Be", 0.623, 0.2903, 0.9033], ["Si", 0.0935, 0.406, 0.709], ["O", 0.6748, 0.7094, 0.6903], ["O", 0.9793, 0.2757, 0.6894], ["O", 0.6973, 0.3563, 0.8748], ["O", 0.6898, 0.8387, 0.7363], ["O", 0.1861, 0.8656, 0.9638], ["O", 0.963, 0.6733, 0.6965], ["Be", 0.3649, 0.7736, 0.7892], ["O", 0.4512, 0.4651, 0.9608], ["O", 0.1632, 0.9292, 0.6961], ["Si", 0.7679, 0.8653, 0.7054], ["O", 0.7245, 0.2284, 0.7463], ["O", 0.0122, 0.6801, 0.8003], ["Be", 0.3241, 0.4629, 0.7443], ["Si", 0.8533, 0.5457, 0.7956], ["O", 0.7928, 0.0614, 0.9055], ["O", 0.9048, 0.1111, 0.8217], ["O", 0.5757, 0.2316, 0.642], ["O", 0.3657, 0.5292, 0.8254], ["O", 0.7827, 0.4139, 0.7033], ["Be", 0.1952, 0.2129, 0.6591], ["O", 0.8563, 0.4815, 0.7653], ["O", 0.1034, 0.1881, 0.7847], ["O", 0.0169, 0.9777, 0.9591], ["Si", 0.2973, 0.0656, 0.8321], ["Si", 0.5399, 0.7377, 0.7499], ["Be", 0.1871, 0.8604, 0.9055], ["O", 0.0815, 0.7507, 0.6434], ["Si", 0.3663, 0.8855, 0.7463], ["Si", 0.6569, 0.9363, 0.8902], ["O", 0.9047, 0.6901, 0.9631], ["O", 0.352, 0.4062, 0.7742], ["O", 0.1818, 0.1585, 0.9132], ["Si", 0.5389, 0.0041, 0.8294], ["Be", 0.8916, 0.9613, 0.8213], ["Be", 0.5614, 0.4145, 0.9454], ["Be", 0.5064, 0.0122, 0.9243], ["O", 0.8569, 0.5481, 0.9158], ["Si", 0.8065, 0.1899, 0.9242], ["O", 0.3138, 0.5098, 0.9179], ["O", 0.6947, 0.8175, 0.8855], ["O", 0.4507, 0.0786, 0.8387], ["O", 0.4313, 0.648, 0.8729], ["Be", 0.0844, 0.0242, 0.9277], ["O", 0.0427, 0.8009, 0.747], ["O", 0.2421, 0.1156, 0.8589], ["O", 0.2273, 0.1914, 0.6899], ["O", 0.5345, 0.9737, 0.6453], ["O", 0.3812, 0.6674, 0.9613], ["O", 0.4215, 0.0455, 0.7508], ["O", 0.3874, 0.0453, 0.6766], ["Si", 0.7039, 0.7207, 0.8008], ["O", 0.5233, 0.2654, 0.7197], ["O", 0.5282, 0.8878, 0.9134], ["O", 0.623, 0.786, 0.6423], ["O", 0.1552, 0.4765, 0.8737], ["O", 0.7549, 0.6228, 0.8744], ["O", 0.9623, 0.5439, 0.8654], ["O", 0.201, 0.534, 0.69], ["Be", 0.13, 0.607, 0.8687], ["O", 0.1687, 0.3969, 0.9628], ["Be", 0.9211, 0.5254, 0.713], ["O", 0.6397, 0.003, 0.8578], ["O", 0.2784, 0.1839, 0.7465], ["O", 0.8051, 0.4296, 0.8208], ["Be", 0.4842, 0.6347, 0.8447], ["O", 0.1922, 0.906, 0.8247], ["O", 0.8535, 0.1953, 0.6454], ["O", 0.135, 0.291, 0.6436], ["O", 0.0557, 0.2057, 0.8709], ["O", 0.2913, 0.606, 0.7866], ["O", 0.343, 0.6954, 0.6447], ["O", 0.5788, 0.3937, 0.914], ["Be", 0.2008, 0.5817, 0.6601], ["Si", 0.004, 0.238, 0.7999], ["Be", 0.0129, 0.314, 0.8779], ["O", 0.2526, 0.8027, 0.7722], ["O", 0.8564, 0.2047, 0.9581], ["Si", 0.2656, 0.2348, 0.7795], ["O", 0.6574, 0.1522, 0.6906], ["O", 0.2292, 0.107, 0.6429], ["O", 0.5585, 0.6737, 0.7817], ["O", 0.7749, 0.9903, 0.6876], ["Si", 0.327, 0.0006, 0.9514], ["O", 0.8963, 0.8802, 0.8472], ["O", 0.6847, 0.4293, 0.9643], ["Si", 0.023, 0.8235, 0.7144], ["Be", 0.2193, 0.2316, 0.7202], ["O", 0.19, 0.6532, 0.8347], ["O", 0.3211, 0.1717, 0.8039], ["O", 0.6761, 0.1157, 0.8098], ["Si", 0.6587, 0.667, 0.6571], ["Si", 0.1949, 0.2053, 0.8801], ["Si", 0.5448, 0.1087, 0.6643], ["O", 0.4528, 0.8529, 0.8159], ["Be", 0.7214, 0.5074, 0.8969], ["Be", 0.9794, 0.6205, 0.8956], ["Be", 0.293, 0.9124, 0.6945], ["Be", 0.0097, 0.3179, 0.6549], ["Si", 0.2238, 0.5424, 0.8187], ["O", 0.0602, 0.478, 0.6437], ["O", 0.7427, 0.602, 0.7953], ["Si", 0.3086, 0.4999, 0.8837], ["O", 0.0695, 0.8816, 0.9175], ["O", 0.5395, 0.518, 0.6456], ["O", 0.3544, 0.1503, 0.9622], ["Si", 0.8291, 0.4014, 0.8543], ["O", 0.0946, 0.3876, 0.8153], ["O", 0.6522, 0.8564, 0.9599], ["O", 0.9511, 0.3267, 0.9131], ["Be", 0.5186, 0.8054, 0.9448], ["Be", 0.4012, 0.5459, 0.7919], ["Be", 0.7371, 0.1782, 0.7784], ["O", 0.647, 0.1735, 0.9194], ["Be", 0.1309, 0.7519, 0.8238], ["Be", 0.0178, 0.8337, 0.9499], ["O", 0.33, 0.83, 0.714]]}, "definitions": "The barrier for holes is the channel's valence edge less the insulator's, and that for electrons is the insulator's conduction edge less the channel's. By our own rule, the glass's valence edge passes over one filled level for every 20 anions, which in oxides usually puts it 0.2 to 0.7 eV under the highest, and with nitrogen can put it further. Its conduction edge passes over up to as many empty levels that are spread over fewer than ten atoms.", "run_times": ["r²SCAN and HSE06 on the channel's crystal (4 atoms): 11 s on 16 vCPUs (Intel Xeon).", "melt, quench and vibrations of the glass with PET-MAD, 6 runs (132 atoms): 2,958 to 4,995 s each on 4 vCPUs (AMD EPYC).", "r²SCAN relaxation of the glass in the DFT code, 6 runs (132 atoms): 100 to 735 s each on 16 vCPUs (AMD EPYC, Intel Xeon).", "levels of the glass in the DFT code, once with HSE06 and twice with dielectric-dependent PBE0, 6 runs (132 atoms): 166 to 368 s each on 16 vCPUs (AMD EPYC, Intel Xeon).", "melt and quench of the insulator on the channel with PET-MAD, 10 runs (314 atoms): 649 to 1,782 s each on 16 vCPUs (AMD EPYC, Intel Xeon).", "r²SCAN relaxation of the stack in the DFT code, 10 runs (404 atoms): 347 to 1,100 s each on 16 vCPUs (AMD EPYC, Intel Xeon)."]}